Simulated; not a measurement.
{"property": "binding of a point defect to a dislocation", "host": "ZnS", "host_structure": "zinc-blende", "dislocation": "perfect screw dislocation", "burgers_vector": "1/2⟨110⟩, 3.81 Å long", "line": "⟨110⟩", "form": "shuffle set, in the middle of a six-membered ring (rings as seen along the line)", "defect": "interstitial Cl", "series": ["Interstitials at the perfect screw dislocation (shuffle set) in ZnS, by defect", "Interstitial Cl at the dislocations of ZnS, by dislocation"], "definition": "The defect's energy in the perfect crystal less that at its best place found at the core, each over the same cell without it, so that a positive value means attraction. The defect is defined by the atoms added and removed, and may take any shape. The main value has the Fermi level at the middle of each method's own gap, and on each side the charge that HSE06 makes stable there, among those found. The cores' own bands keep their filling.", "cell": "A periodic cell of 576 atoms, 15.2 Å long along the line, has two straight dislocations of opposite sign. Each lies 19 Å from the nearest other, and the cell was strained to cancel its mean stress, except along the line. They were begun undissociated, and the cell is too small for widely split partials. One dislocation takes the defect.", "method": "Plane-wave PAW DFT in our DFT code, at 0 K, with no vibrations or spin–orbit coupling. Every run has a cutoff of 330 eV (the middle of its fade, and below the program's default for many elements) and Gaussian smearing of 0.01 eV. r²SCAN relaxed the structures, at its own lattice. The values in HSE06 and a dielectric-dependent r²SCAN hybrid (18.4% exact exchange, which is 1/ε∞ in r²SCAN) are single points on those. Each supercell's energy follows our DFT code's search for lower electronic states, magnetic ones included. The reference is a perfect supercell of 576 atoms with the same length along the line. Forces are under 0.02 eV/Å, at the k-point (¼, ¼, ¼). Charged cells have Kumagai and Oba's correction, with r²SCAN's static permittivity (a mean of 8.5), and the two cells are aligned by the potential at the atoms farthest from the cores. A charge counts only where our own test finds its carriers bound to the defect, and not spread through the cell or along a core. A carrier that only a hybrid's own relaxation would trap is missed.", "search": "At the core the learned potential PET-MAD made 93 relaxations, from unlike hollows and other places and from random leaps. At each charge of the main search another learned potential relaxed 73 starts. DFT relaxed 19 structures: the lowest of those, and at other charges its own lowest and some with a bond opened. The perfect crystal was searched likewise, with 16 in DFT.", "known_errors": "This kind of calculation missed its small check against measurements. In Si, r²SCAN binds neutral O 44% and neutral B 90% more strongly than measured, and neutral Au 53% more weakly, though measurements average over sites. A weaker check of sites, mostly against images of nitride alloys, passed with 9 of 10: in eight cases in GaN, AlN and diamond (four from one experiment) r²SCAN puts the solute on the observed side of the core, as its size alone would, and in GaN it picks the dislocation that gathers more Al, but not the one that gathers more Mg. Binding energies in other hosts, and the charge levels, are unchecked. In 15 repeats, a cell with 1.8 times the atoms changed r²SCAN's binding by 0.025 eV (3%) on average, and by up to 0.08 eV (20%) for a charged dopant in GaAs. In 5, a longer line changed it by 0.016 eV (1%) on average. In 29 random cases, two searches from different seeds, one twice as wide and neither with exchanges of atoms, gave main values within 0.05 eV in 25. For a vacancy and an interstitial in SiC they differed by 0.6 and 0.7 eV (19 and 66%). In 6 cases the energy at some charge differed by over 0.1 eV, so the other charges and the levels are less sure. On 67 bindings in 14 semiconductors, r²SCAN in VASP differed by 0.024 eV (2%) on average, and at most by 0.18 eV (43%), for Cu in InP. That leaves out five in which VASP ended in another spin state, and those in which it gave no value. In 58 tests of r²SCAN, PBEsol and RPBE on small cells, these settings gave forces within 0.5% of those at 600 eV with the default cores.", "doubts": ["Some of these results are doubtful; see the notes after them."], "charge": {"at_the_core": 1, "in_the_perfect_crystal": 1}, "binding_energy_eV": {"r²SCAN": 2.58, "HSE06": 2.51, "dielectric-dependent r²SCAN hybrid": 2.6}, "agreement": "All find attraction. They span 0.09 eV, or 4% of their mean size.", "by_charge": {"+3": {"r²SCAN at the core": "leaves holes in a band", "r²SCAN in the perfect crystal": "leaves holes in a band"}, "+2": {"r²SCAN at the core": "not calculated", "r²SCAN in the perfect crystal": "leaves holes in a band"}, "+1": {"r²SCAN at the core": "3 Zn + 1 S at 2.38–2.96 Å, 0.0 μB", "r²SCAN in the perfect crystal": "3 Zn + 1 S at 2.39–2.74 Å, 0.0 μB", "binding_eV": {"r²SCAN": 2.58, "HSE06": 2.51}}, "0": {"r²SCAN at the core": "2 Zn at 2.30–2.34 Å, 1.0 μB", "r²SCAN in the perfect crystal": "2 Zn + 1 S at 2.24–2.53 Å, 1.0 μB", "binding_eV": {"r²SCAN": 2.76}}, "−1": {"r²SCAN at the core": "2 Zn at 2.27–2.28 Å, 0.0 μB", "r²SCAN in the perfect crystal": "4 Zn + 5 S at 2.36–2.94 Å, 0.0 μB", "binding_eV": {"r²SCAN": 2.44, "HSE06": 2.25}}, "−3": {"r²SCAN at the core": "leaves electrons in a band", "r²SCAN in the perfect crystal": "not calculated"}}, "charge_levels": {"about": "Transitions between the charges that count, in eV above the perfect crystal's valence edge, so with no shallow, hydrogen-like ones. HSE06 has only the charges that r²SCAN makes stable, or nearly so, in or near its gap, at the core or in the crystal. The core's are given only within the window in which the clean core stays neutral, as judged by the clean array's bands and by opening a bond to trap two carriers. Here it's narrowed by a deeper trap, which separate runs found by relaxing a guest's charged form without the guest.", "r²SCAN": {"crystal's_gap": 2.71, "in_the_perfect_crystal": {"+1/−1": 1.46}, "window": [0.12, 2.52], "at_the_core": {"+1/0": 1.49, "0/−1": 1.57}, "binding_eV_with_the_Fermi_level_at_the_window's_ends": [2.58, 2.44]}, "HSE06": {"crystal's_gap": 3.38, "in_the_perfect_crystal": {"+1/−1": 1.96}, "window": [0.43, 3.19], "at_the_core": {"+1/−1": 2.09}, "binding_eV_with_the_Fermi_level_at_the_window's_ends": [2.51, 2.25]}}, "by_place": {"about": "r²SCAN's binding at each unlike place that it relaxed, with the charge −1 there and in the perfect crystal.", "columns": ["x from the core's middle (Å)", "y", "the clean site's volume (% over the crystal's)", "nearest atoms", "binding (eV)"], "rows": [[0.7, 1.8, 0.6, "2 Zn at 2.27–2.28 Å", 2.44], [-2.0, 0.7, 0.2, "3 Zn + 1 S at 2.32–2.88 Å", 2.33], [-1.8, 0.9, 0.2, "3 Zn + 1 S at 2.31–2.88 Å", 2.32], [0.8, 1.1, 0.6, "3 Zn at 2.28–2.83 Å", 2.28], [-1.9, 1.9, -0.3, "2 Zn at 2.27–2.38 Å", 2.25], [5.1, 1.1, 0.3, "3 Zn at 2.32–2.46 Å", 2.24], [-1.7, 1.6, -0.3, "3 Zn at 2.28–2.83 Å", 0.49]]}, "structures_in_r²SCAN": {"about": "Of the main states. Atoms are given in Å from the guest, with z along the line, and at the core y normal to {111}. The crystal's nearest neighbours are 2.33 Å apart. An interstitial's clean site is the six nearest atoms of the clean cell. A Löwdin charge depends on its basis, and suits only a comparison of the two places.", "clean_core": {"period_ang": 3.81, "in_7.62_ang_of_line": {"rings_of_3_4_5_or_7_atoms": {}, "atoms_without_their_four_usual_neighbours": {}}, "shortest_and_longest_bonds_ang": {"Zn–S": [2.28, 2.53]}, "least_and_greatest_bond_angle_deg": [91, 132]}, "at_the_core": {"ang_from_the_core's_middle": 2.0, "clean_site's_Voronoi_volume_percent_over_the_crystal's": 0.6, "electron's_potential_energy_at_the_clean_site_over_the_far_atoms'_eV": -0.02, "nearest_atoms": "3 Zn + 1 S at 2.38–2.96 Å", "host_atoms_that_moved_over_0.3_bonds": 3, "Lowdin_charge_e": -0.65, "moment_added_to_the_cell_muB": 0.0, "charge_correction_eV": 0.08, "atoms": ["Cl 0.00 0.00 0.00", "Zn -1.28 0.74 -1.87", "Zn -1.19 0.76 1.94", "S 0.41 -0.49 -2.86", "Zn 2.67 0.53 -1.15", "Zn 0.30 -2.55 1.98", "S 0.19 -0.38 3.32", "Zn 0.37 -2.78 -2.12", "S -0.99 3.00 1.65", "S 1.41 -3.29 -0.05", "S 3.48 -0.32 0.84", "S -3.26 -0.26 -1.52", "S 2.38 2.78 -0.70", "Zn 2.34 0.46 2.87", "S -0.98 2.96 -2.17", "S -1.81 -3.29 1.17", "S -3.24 -0.21 2.28", "Zn -2.97 -2.56 -0.85", "Zn 1.27 3.60 1.28"]}, "in_the_perfect_crystal": {"nearest_atoms": "3 Zn + 1 S at 2.39–2.74 Å", "host_atoms_that_moved_over_0.3_bonds": 2, "Lowdin_charge_e": -0.6, "moment_added_to_the_cell_muB": 0.0, "charge_correction_eV": 0.08, "atoms": ["Cl 0.00 0.00 0.00", "Zn -0.78 0.98 2.04", "Zn -0.64 0.90 -2.24", "Zn 0.56 -2.45 -0.21", "S 2.40 0.02 -1.32", "Zn 3.06 1.29 0.33", "S -2.87 0.09 1.81", "S -2.79 0.08 -2.08", "S -1.67 -3.05 -0.17", "S 0.56 0.11 3.69", "S -0.56 3.25 1.79", "S -0.53 3.19 -2.03", "S 1.66 -2.99 1.73", "Zn -2.76 -2.25 1.75", "Zn -3.87 0.88 -0.16", "S 0.54 0.06 -4.05", "S 1.66 -3.10 -2.14", "Zn -2.76 -2.26 -2.09"]}}, "notes_on_the_results": {"doubts": ["Atoms over two bonds from the defect moved by up to 0.6 Å, so the core has shifted or been rebuilt, and the value holds for one defect in each 15 Å of line."]}, "run_times": ["r²SCAN relaxation of the host alone in the dipole's cell, with a search for lower electronic states, in our DFT code (576 atoms): 40 s on one H100.", "a search of a defect's sites and shapes, with the learned potential PET-MAD, 2 runs (576 atoms): 471 to 604 s each on 16 vCPUs (AMD EPYC 9755).", "r²SCAN relaxation of the defect in the dipole's cell, with a search for lower electronic states, in our DFT code, 19 runs (577 atoms): 39 to 113 s each on one H100.", "relaxations with a learned potential, and not DFT, 11 runs (577 atoms): 9 to 47 s each on one shared H100.", "r²SCAN relaxation of the host after the guest has left, in the dipole's cell, with a search for lower electronic states, in our DFT code, 6 runs (576 atoms): 45 to 56 s each on one H100.", "HSE06 single point of the defect in the dipole's cell, with a search for lower electronic states, in our DFT code, 3 runs (577 atoms): 89 to 92 s each on one H100.", "HSE06 single point of the host alone in the dipole's cell, with a search for lower electronic states, in our DFT code (576 atoms): 89 s on one H100.", "r²SCAN relaxation of carriers that the clean core traps, in the dipole's cell, with a search for lower electronic states, in our DFT code, 2 runs (576 atoms): 45 to 57 s each on one H100.", "dielectric-dependent r²SCAN hybrid single point of the defect in the dipole's cell, with a search for lower electronic states, in our DFT code (577 atoms): 131 s on one H100.", "dielectric-dependent r²SCAN hybrid single point of the host alone in the dipole's cell, with a search for lower electronic states, in our DFT code (576 atoms): 123 s on one H100.", "r²SCAN relaxation of the host alone in the perfect supercell, with a search for lower electronic states, in our DFT code (576 atoms): 36 s on one H100.", "r²SCAN relaxation of the defect in the perfect supercell, with a search for lower electronic states, in our DFT code, 16 runs (577 atoms): 40 to 200 s each on one H100.", "HSE06 single point of the defect in the perfect supercell, with a search for lower electronic states, in our DFT code, 2 runs (577 atoms): 88 to 89 s each on one H100.", "HSE06 single point of the host alone in the perfect supercell, with a search for lower electronic states, in our DFT code (576 atoms): 92 s on one H100.", "dielectric-dependent r²SCAN hybrid single point of the defect in the perfect supercell, with a search for lower electronic states, in our DFT code (577 atoms): 127 s on one H100.", "dielectric-dependent r²SCAN hybrid single point of the host alone in the perfect supercell, with a search for lower electronic states, in our DFT code (576 atoms): 130 s on one H100."]}